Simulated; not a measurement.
{"formula": "La5Ga2P", "space_group": "Pnma", "property": "electric field gradients and quadrupole couplings", "method": {"name": "r²SCAN", "program": "dft", "known_error": "In our tests on 74 crystals, none a known magnet or with a U, 83 quadrupole couplings lay typically 10% from the measured ones, but small ones can be far off, and in four salts with nearly degenerate d orbitals Fe's Mössbauer splittings were mostly 1.6 to 3 times too large."}, "notes": ["The gradients are for atoms at rest. Vzz is the tensor's principal value of largest size. A coupling is the size of eQVzz/h, for the isotope's tabulated quadrupole moment Q (Stone, IAEA, INDC(NDS)-0833, 2021). A site's number counts its element's sites in the structure's order.", "The gradients are those of the magnetic state, whose order, uneven filling of the orbitals or slight distortion can give a site a gradient or an asymmetry that the structure's symmetry forbids. Where it makes a site's atoms differ, the largest is given. An NQR line leaves out the hyperfine field of that order, which would split it.", "The remaining notes are on the crystal's structure and ground state.", "r²SCAN can give a metal moments that are too large, or that the real one lacks, and can choose the wrong order."], "caution": "Some of these results are doubtful; see the notes after them.", "structure": {"cell": {"a": 12.482, "b": 9.382, "c": 8.167}, "sites": [["La", "4c", 0.0078, 0.25, 0.0531], ["La", "4c", 0.2125, 0.25, 0.3191], ["La", "4c", 0.2998, 0.25, 0.8386], ["La", "8d", 0.0729, 0.0441, 0.6837], ["Ga", "8d", 0.1729, 0.5095, 0.0512], ["P", "4c", 0.4799, 0.25, 0.0734]], "relaxed_in": "r²SCAN", "starting_structure": "a calculated one from the Alexandria database"}, "values": {"sites": {"La1": {"Vzz_1e21_V_per_m2": 7.86, "asymmetry": 0.61, "isotope": "139La", "quadrupole_coupling_size_MHz": 39.2, "highest_NQR_line_MHz": 8.07}, "La2": {"Vzz_1e21_V_per_m2": -10.7, "asymmetry": 0.59, "isotope": "139La", "quadrupole_coupling_size_MHz": 53.4, "highest_NQR_line_MHz": 11.0}, "La3": {"Vzz_1e21_V_per_m2": 6.37, "asymmetry": 0.97, "isotope": "139La", "quadrupole_coupling_size_MHz": 31.7, "highest_NQR_line_MHz": 6.11}, "La4": {"Vzz_1e21_V_per_m2": -4.54, "asymmetry": 0.57, "isotope": "139La", "quadrupole_coupling_size_MHz": 22.6, "highest_NQR_line_MHz": 4.69}, "Ga": {"Vzz_1e21_V_per_m2": 3.05, "asymmetry": 0.65, "Vzz_axis": "at 67° to its shortest bond (to La)", "isotope": "69Ga", "quadrupole_coupling_size_MHz": 12.6, "highest_NQR_line_MHz": 6.74}, "P": {"Vzz_1e21_V_per_m2": 1.65, "asymmetry": 0.57}}}, "ground_state": {"method": "r²SCAN", "program": "dft", "energy_above_hull_meV_per_atom": 53, "magnetic_order": "antiferromagnetic"}, "notes_on_the_results": {"notes": ["By Löwdin's projections, Ga's p orbital along the axis of Vzz holds 0.79 electrons, and the two across it 0.81 each on average. These counts move charge from anions to cations, so they compare only between sites with like neighbours, and to about 0.03 electron. In our tests an imbalance of under 0.2 electron followed the gradient poorly.", "At La1, La2, La3, La4 and P, a coarser mesh of k-points may change the gradient by up to a quarter, or by 0.04 × 10²¹ V/m² where it is small.", "Where the asymmetry is near 1, Vzz's sign and axis say little."]}, "run_times": {"this_property": ["r²SCAN single point with electric field gradients, 2 runs (32 atoms, spin-polarised): 4.3 min (72 k-points) and 9.7 min (120 k-points) on 16 vCPUs (Intel Xeon).", "r²SCAN single point (32 atoms, 96 k-points, spin-polarised): 8.3 min on 16 vCPUs (Intel Xeon).", "Together these used 6.0 vCPU-hours."]}}